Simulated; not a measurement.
{"formula": "BaCrTe3", "space_group": "Pbcm", "property": "Bader charges", "method": {"name": "r²SCAN+rVV10, with Bader's analysis of the density", "program": "our DFT code", "known_error": "In our tests on over 100 crystals, our DFT code's and VASP's mean charges of an element differed by 0.01 e in the median, and by about 0.3 e at most, in perchlorates, where our DFT code's match a calculation with all the electrons."}, "notes": ["Sites are numbered by element in the order of the structure's list, and are given only where an element's atoms differ by 0.05 e or more.", "A Bader charge is not an oxidation state: in a salt it's usually smaller, and in an alloy it also counts how the atoms share the space.", "Our own script averages the atoms' charges, and gives any maximum of the density on a bond between two like atoms of a non-metal or metalloid to those atoms.", "Electrons between the atoms, as in an electride, count as an atom's unless the density has a maximum there.", "The values leave out spin–orbit coupling.", "The remaining notes are on the crystal's structure and ground state.", "r²SCAN+rVV10 can give a metal moments that are too large, or that the real one lacks, and can choose the wrong order."], "caution": "The crystal's structure or ground state is in some doubt; see the notes after the results.", "structure": {"cell": {"a": 14.206, "b": 6.691, "c": 6.453}, "sites": [["Ba", "4d", 0.1927, 0.0191, 0.25], ["Cr", "4c", 0.5723, 0.25, 0], ["Te", "4c", 0.998, 0.25, 0], ["Te", "4d", 0.2868, 0.5542, 0.25], ["Te", "4d", 0.4352, 0.0877, 0.25]], "relaxed_in": "r²SCAN+rVV10", "starting_structure": "a calculated one from the Alexandria database"}, "values": {"mean_charges_e": {"Ba": 1.36, "Cr": 0.98, "Te": -0.78}, "charges_of_unlike_sites_e": {"Te1": -0.53, "Te2": -1.08, "Te3": -0.73}, "mean_basin_volumes_Å3": {"Ba": 27.5, "Cr": 12.7, "Te": 37.7}}, "ground_state": {"method": "r²SCAN+rVV10", "program": "our DFT code", "energy_above_hull_meV_per_atom": 66, "magnetic_order": "ferromagnetic", "kind_of_order_is_decided_in_this_method": false}, "notes_on_the_results": {"notes": ["The remaining notes are on the crystal's structure and ground state.", "The magnetic order is undecided, since the lowest states are too close to rank with confidence."]}, "run_times": {"this_property": ["Our DFT code, r²SCAN+rVV10 single point with Bader charges (20 atoms, 168 k-points, spin-polarised): 70 s on 16 vCPUs (AMD EPYC)."]}}